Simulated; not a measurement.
{"formula": "Ca2PtZn4Ge3", "space_group": "P-4m2", "property": "orbital make-up of the electronic states", "method": {"name": "r²SCAN, with Löwdin's projections of the states", "program": "our DFT code", "known_error": "In our tests on 61 crystals, our DFT code and VASP agreed within 0.05 eV on a centre and 1 point on a share nine times in ten, but another choice of orbitals often changes a share by 10 to 60% of itself, and typically moves a centre by 0.1 eV, or by 0.3 for an early metal's d and 0.7 for a metal's p."}, "notes": ["Our DFT code projects the states on free atoms' orbitals, made orthogonal by Löwdin's method, and our own script averages over energy, so counts and shares are approximate.", "A shell's centre is the mean energy of the middle 80% of its filled states, over all its element's atoms, and its marks are the means around their 10% and 90% points. Its count includes its share of the bonds, so a formally empty shell has one too.", "In our tests against measurement (in arXiv:1505.05245 and arXiv:2007.11150), r²SCAN put the d states of Zn and Cd 1.6 to 3.2 eV too high.", "Energies are from the Fermi level, and states are counted down to −12 eV, or −17 for Zn 3d, Ge 4s and Ge 4p. A shell may have gaps between its marks, so its centre is a mean and needn't be a level. Weight in a distant band can pull a mark far out, and the centre too.", "Densities of states are of both spins, and are converged to about 5%, except beside narrow peaks and in dips. Those at the Fermi level are averaged over about 0.1 eV, so beside a steep edge they take in its tail.", "The rest of the states lies in shells that aren't named, such as most elements' outer s, or in no orbital, as between the atoms. Most metals' empty p shells aren't projected on, so their neighbours' counts and shares take in part of that weight.", "The empty d shell of Ca is projected on for the shares, and not for the counts.", "The d shell of Ca is wide enough to take in part of the neighbours' states, so its weight at the Fermi level can be too high.", "These states are calculated without spin–orbit coupling, which would split Pt 5d."], "structure": {"cell": {"a": 4.135, "c": 10.842}, "sites": [["Ca", "2g", 0, 0.5, 0.2443], ["Pt", "1a", 0, 0, 0], ["Zn", "1c", 0.5, 0.5, 0.5], ["Zn", "1d", 0, 0, 0.5], ["Zn", "2g", 0, 0.5, 0.8624], ["Ge", "1b", 0.5, 0.5, 0], ["Ge", "2g", 0, 0.5, 0.638]], "relaxed_in": "r²SCAN", "starting_structure": "a calculated one from the Alexandria database"}, "values": {"filled_shells": {"Pt 5d": {"electrons_per_atom": 9.3, "centre_eV": -3.06, "lower_mark_eV": -5.1, "upper_mark_eV": -1.5}, "Zn 3d": {"electrons_per_atom": 10.0, "centre_eV": -7.64, "lower_mark_eV": -7.9, "upper_mark_eV": -7.3}, "Ge 4s": {"electrons_per_atom": 1.7, "centre_eV": -8.84, "lower_mark_eV": -10.6, "upper_mark_eV": -3.5}, "Ge 4p": {"electrons_per_atom": 4.0, "centre_eV": -2.97, "lower_mark_eV": -6.5, "upper_mark_eV": -0.7}}, "states_at_the_fermi_level_per_eV_per_atom": 0.27, "mean_states_per_eV_per_atom_in_ranges_from_the_fermi_level": {"−1.5 to 0 eV": 0.37, "−0.3 to 0 eV": 0.39, "0 to 0.3 eV": 0.24, "0 to 1.5 eV": 0.2}, "shares_at_the_fermi_level_percent": {"Ge 4p": 36, "Ca 3d": 21, "Pt 5d": 9, "Ge 4s": 3, "Zn 3d": 2, "the rest": 29}, "states_at_the_fermi_level_per_eV_per_atom_of_its_element": {"Ca 3d": 0.29, "Pt 5d": 0.24, "Zn 3d": 0.012, "Ge 4s": 0.026, "Ge 4p": 0.33}}, "ground_state": {"method": "r²SCAN", "program": "our DFT code", "energy_above_hull_meV_per_atom": 65, "magnetic_order": "none"}, "notes_on_the_results": {"notes": ["Within 1.5 eV of the Fermi level the density of states, per eV and atom and averaged over about 0.1 eV, is highest (0.44) at −0.25 eV. Within 1.5 eV of the Fermi level it is lowest (0.14) at +1.25 eV."]}, "run_times": {"this_property": ["Our DFT code, r²SCAN single point with density of states, 2 runs (10 atoms, 324 k-points, 1,536-point k-mesh for the density of states): 28 to 35 s each on 16 vCPUs (AMD EPYC).", "Of these, the runs added for the analysis of the shells (methods run: r²SCAN) used 7.5 vCPU-minutes.", "Of these, the runs added for the analysis of the Fermi level (methods run: r²SCAN) used 9.3 vCPU-minutes.", "A calculation may also rest on runs that weren't added for it."]}}